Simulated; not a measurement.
{"formula": "Sr3Hf2VO9", "space_group": "C2/m", "property": "altermagnetism and spin splitting", "method": {"name": "r²SCAN+U (U = 1 eV on V)", "program": "dft", "known_error": "Its classing of a given order agreed with a second analysis for all 137 antiferromagnets in our tests, so it is as sure as the calculated order and structure."}, "notes": ["These values belong to the calculated collinear order, which may well not be the real one, and another order would have others.", "In the calculated order, spins are opposed in half of the V–V pairs at 5.68 Å and in all at 5.73 Å. The real crystal's pattern can be another.", "The values leave out spin–orbit coupling.", "The remaining notes are on the crystal's structure and ground state.", "r²SCAN+U can choose the wrong magnetic order, or give one to a crystal that really has none.", "A U can give moments to a compound with one d electron that really has none, as it does the metal SrVO₃, and VO₂, whose ions really pair.", "With a U, an order of the d orbitals can distort a crystal far more than it really does."], "structure": {"cell": {"a": 9.811, "b": 5.729, "c": 6.98, "beta": 91.06}, "sites": [["Sr", "2a", 0, 0, 0], ["Sr", "4i", 0.3338, 0, 0.3355], ["Hf", "4i", 0.3313, 0, 0.8251], ["V", "2c", 0, 0, 0.5], ["O", "2b", 0, 0.5, 0], ["O", "4e", 0.25, 0.25, 0], ["O", "4i", 0.143, 0, 0.6767], ["O", "8j", 0.0948, 0.2451, 0.3509]], "relaxed_in": "r²SCAN+U (U = 1 eV on V)", "starting_structure": "a calculated one from the Alexandria database"}, "values": {"is_altermagnet": false, "largest_spin_moment_within_a_sphere_μB": 0.77}, "ground_state": {"method": "r²SCAN+U", "program": "dft", "energy_above_hull_meV_per_atom": 34, "magnetic_order": "antiferromagnetic"}, "notes_on_the_results": {"notes": ["It isn't an altermagnet, since a translation takes one spin's atoms to the other's, which makes the two spins' bands the same at every k-point. None of the orders that were searched is one.", "The remaining notes are on the crystal's structure and ground state.", "The crystal's relaxation began in space group P-3m1 with 15 atoms in the primitive cell, and didn't keep that symmetry."]}}